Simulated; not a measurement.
{"formula": "Mg2Rh4AlGe", "space_group": "P4/mmm", "property": "electric field gradients and quadrupole couplings", "method": {"name": "r²SCAN", "program": "dft", "known_error": "In our tests on 74 crystals, 83 quadrupole couplings of various elements lay typically 10% from the measured ones, and within 25% four times in five, though small ones can be far off."}, "notes": ["The gradients are for atoms at rest. Vzz is the tensor's principal value of largest size. A coupling is the size of eQVzz/h, for the isotope's tabulated quadrupole moment Q (Stone, IAEA, INDC(NDS)-0833, 2021). A site's number counts its element's sites in the structure's order."], "caution": "Some of these results are doubtful; see the notes after them.", "values": {"sites": {"Mg1": {"Vzz_1e21_V_per_m2": -0.68, "asymmetry": 0.0, "isotope": "25Mg", "quadrupole_coupling_size_MHz": 3.29, "highest_NQR_line_MHz": 0.988}, "Mg2": {"Vzz_1e21_V_per_m2": 0.69, "asymmetry": 0.0, "isotope": "25Mg", "quadrupole_coupling_size_MHz": 3.31, "highest_NQR_line_MHz": 0.994}, "Rh": {"Vzz_1e21_V_per_m2": 1.05, "asymmetry": 0.9}, "Al": {"Vzz_1e21_V_per_m2": -0.1, "asymmetry": 0.0, "Vzz_axis": "along c", "isotope": "27Al", "quadrupole_coupling_size_MHz": 0.357, "highest_NQR_line_MHz": 0.107}, "Ge": {"Vzz_1e21_V_per_m2": 0.47, "asymmetry": 0.0, "isotope": "73Ge", "quadrupole_coupling_size_MHz": 2.21, "highest_NQR_line_MHz": 0.368}}}, "structure": {"cell": {"a": 4.271, "c": 6.044}, "sites": [["Mg", "1a", 0, 0, 0], ["Mg", "1d", 0.5, 0.5, 0.5], ["Rh", "4i", 0, 0.5, 0.2478], ["Al", "1b", 0, 0, 0.5], ["Ge", "1c", 0.5, 0.5, 0]], "relaxed_in": "r²SCAN", "starting_structure": "a guess, made by putting other elements into another crystal's structure, and relaxing or resizing it with learned potentials"}, "ground_state": {"method": "r²SCAN", "program": "dft", "energy_above_hull_meV_per_atom": 0, "magnetic_order": "none"}, "notes_on_the_results": {"notes": ["By Löwdin's projections, Al's p orbital along the axis of Vzz holds 0.84 electrons, and the two across it 0.83 each on average. These counts move charge from anions to cations, so they compare only between sites with like neighbours, and to about 0.03 electron. In our tests an imbalance of under 0.2 electron followed the gradient poorly.", "At Mg1, Mg2, Rh and Ge, a coarser mesh of k-points may change the gradient by up to a quarter, or by 0.04 × 10²¹ V/m² where it is small.", "Where the asymmetry is near 1, Vzz's sign and axis say little."]}, "run_times": {"this_property": ["r²SCAN single point with electric field gradients (8 atoms, 3,528 k-points): 12 s on 16 vCPUs (AMD EPYC).", "r²SCAN single point with electric field gradients (8 atoms, 1,694 k-points): 20 s on 4 vCPUs (AMD EPYC).", "r²SCAN single point (8 atoms, 768 k-points): 18 s on 4 vCPUs (AMD EPYC).", "Together these used 5.7 vCPU-minutes."]}}